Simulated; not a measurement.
{"material": "amorphous SiO₂/largely crystalline HfO₂ with an oxide layer of 75% Mg and 25% Ge", "family": "dipole layers between amorphous silica and largely crystalline hafnia", "design": {"dopant": "Ge", "codopant": "Mg", "share": 75}, "added_cations_1e14_per_cm2": {"Ge": 1.81, "Mg": 5.44}, "method": "Learned potentials made this structure. NEP89 quenched the two films, and PET-MAD relaxed them, and then, with every mass set to 25 u, melted the middle of the stack at 5000 K, held it at 3200 K for 4.5 ps, cooled it to 1400 K in 9 ps and then to 100 K, and relaxed it. r²SCAN at 500 eV (PAW, Γ point, dipole correction) then relaxed it for up to 12 steps, towards 0.12 eV/Å. Atoms tagged 0 stayed where the potentials put them, and those tagged 2 moved as one body. The undoped stacks' and crystalline oxides' values were calculated beforehand in the DFT code, with the same PAW files. A threshold shift is the vacuum step of a blank, which is the same stack with a layer of HfO₂, less this stack's.", "check_against_measurements": "This method missed its check: for six elements, differences between mean shifts were 0.32 V off, where 0.25 was allowed and predicting no change gives 0.44. That supports a large change's direction, and not its size. The other quantities are unchecked. No measured shift was compared for Ge.", "limits": "There is no silicon channel, gate metal or fixed charge, and the layer was put at the interface by hand. The potentials have no explicit long-range electrostatics. PET-MAD's energies favour large dipoles more than r²SCAN's do, so it probably exaggerates differences between layers. The slab's free faces can set its gap. The melt's height is fixed by an assumed volume for each oxide, which the added thickness mostly repeats.", "note": "This is one small glass. Its step scatters from glass to glass by 0.6 to 1.2 V, depending on the layer, so only the mean of many is a prediction. A state's shares are as the DFT code divides it among the atoms, and another division would give other shares.", "zero_of_the_shifts": "The blank only adds HfO₂ to HfO₂, which should shift nothing, yet its vacuum step lies 0.26 ± 0.05 V from that of the stack with no layer, for an unknown cause. So the zero of these shifts is unsure by about that much, and those from the blank were mostly more negative than the measured ones.", "threshold_shift_of_all_cells_V": {"mean": -0.305, "standard_error": 0.086, "cells": 127, "mean_from_the_stack_with_no_layer": -0.042}, "r2SCAN": {"vacuum_step_hafnia_less_silica_eV": -0.593, "slab_gap_eV": 3.785, "highest_filled_state_shares": {"O": 0.95, "Si": 0.0, "Hf": 0.03, "Ge": 0.0, "Mg": 0.02}, "lowest_empty_state_shares": {"O": 0.55, "Si": 0.03, "Hf": 0.35, "Ge": 0.02, "Mg": 0.04}, "threshold_shift_V": -0.498, "largest_force_left_eV_per_angstrom": 0.079, "dopants": {"Ge": {"effective_coordination_number": 4.42, "oxygen_bond_angstrom": 1.793, "share_of_its_oxygens_on_Si": 0.0, "share_of_its_oxygens_on_Hf": 0.89}, "Mg": {"effective_coordination_number": 3.92, "oxygen_bond_angstrom": 2.016, "share_of_its_oxygens_on_Si": 0.39, "share_of_its_oxygens_on_Hf": 0.67}}, "Si_O_Si_bridges": 45, "oxygens_on_one_Si": 6, "O_O_bonds": 0}, "structure_from_the_learned_potentials": {"cell_angstrom": [10.5, 10.5, 29.0], "elements": "O O O Si O O Si Si O O O O O O Si O O Si Si O O O Si O O Si Si Si Si O O O Si Si O O O O O O O O O Si O Si O O O O O O Si Si Si O Si O Si O Si O O Si O Si Si O O O O O O O Hf Hf O O O Hf O O O Hf O Hf Hf O O O O Hf O Hf O O Hf O Hf O Hf O O Hf O Hf O O O O O O Hf O O O O Hf Hf Hf O O O O O Hf O Hf O O O Hf Hf Hf O O Hf O Hf O O O O O Ge O O O Mg O O Mg Mg O O Mg Ge O Mg O O Mg", "tags": "010101000100110001111001111100000010100001110011001100111000000011110011212111122111122221111111211112222122122221112211222111121211211221221121111111111111111111", "positions_angstrom": [[1.491, 1.993, 9.066], [2.221, 4.251, 10.474], [9.067, 2.102, 5.56], [4.423, 8.887, 12.265], [9.126, 8.83, 7.718], [8.716, 1.615, 14.746], [10.117, 4.784, 8.442], [3.852, 3.66, 6.729], [1.049, 8.034, 7.784], [5.761, 8.315, 12.937], [8.272, 7.332, 5.717], [5.706, 0.946, 8.287], [7.158, 2.261, 9.922], [0.555, 10.1, 9.014], [5.2, 6.271, 7.344], [8.322, 10.027, 5.522], [3.523, 3.583, 8.289], [0.818, 0.807, 10.005], [2.712, 5.64, 11.173], [1.821, 5.982, 12.511], [2.467, 6.955, 10.174], [2.605, 4.09, 5.817], [10.39, 8.672, 8.72], [1.886, 0.424, 11.162], [7.261, 5.86, 10.596], [7.282, 2.679, 11.471], [8.589, 0.126, 11.3], [8.655, 5.291, 11.074], [1.323, 4.971, 6.191], [8.034, 4.657, 5.914], [4.728, 7.453, 6.338], [4.507, 6.543, 8.791], [7.152, 0.854, 9.038], [3.943, 8.838, 6.634], [4.327, 10.486, 12.071], [4.949, 4.838, 6.639], [9.866, 4.88, 10.018], [9.481, 3.463, 7.738], [6.614, 1.457, 5.841], [8.233, 0.871, 7.819], [0.058, 4.29, 5.452], [7.562, 10.213, 10.085], [3.038, 2.116, 12.918], [3.668, 7.765, 9.413], [1.112, 4.947, 7.819], [1.286, 8.006, 6.172], [8.832, 9.221, 12.024], [3.746, 2.088, 10.439], [4.82, 10.1, 6.207], [6.773, 6.34, 7.605], [9.874, 0.982, 10.771], [9.944, 7.904, 10.034], [9.26, 3.594, 6.121], [5.319, 1.043, 6.697], [2.728, 3.001, 9.545], [3.128, 8.279, 13.033], [3.251, 1.144, 11.686], [9.29, 6.03, 7.802], [9.034, 8.709, 6.093], [0.013, 8.662, 5.444], [8.076, 6.075, 6.721], [2.578, 8.879, 5.783], [1.52, 6.485, 5.694], [8.101, 0.973, 6.196], [4.232, 5.424, 11.722], [1.712, 7.489, 13.17], [9.778, 7.939, 11.645], [0.679, 8.375, 12.293], [3.565, 8.89, 8.213], [4.25, 2.17, 6.301], [4.568, 8.275, 10.7], [7.791, 1.234, 12.221], [7.044, 5.367, 22.85], [5.952, 0.477, 15.061], [4.332, 5.604, 22.95], [1.334, 1.767, 18.348], [1.777, 3.291, 19.415], [4.893, 2.773, 17.402], [3.136, 5.128, 18.618], [4.448, 1.701, 22.989], [8.356, 0.252, 22.992], [10.107, 2.284, 17.21], [0.769, 0.616, 15.083], [9.094, 5.59, 19.046], [7.295, 1.917, 17.415], [7.113, 7.294, 22.163], [1.549, 3.56, 21.381], [5.41, 7.317, 23.383], [0.129, 3.484, 22.969], [6.559, 8.308, 16.478], [9.872, 8.533, 17.062], [6.655, 3.873, 17.16], [6.611, 3.57, 15.207], [3.521, 4.06, 16.69], [8.272, 1.425, 20.683], [7.911, 5.418, 17.402], [9.706, 9.075, 22.785], [2.686, 7.207, 19.96], [1.69, 6.553, 18.191], [7.517, 10.05, 18.918], [8.7, 1.717, 18.73], [8.172, 8.052, 23.556], [8.459, 6.177, 21.019], [9.322, 5.104, 22.543], [5.839, 1.951, 21.556], [3.445, 9.046, 18.962], [2.862, 2.111, 21.908], [5.042, 5.391, 21.135], [5.186, 7.704, 18.909], [2.477, 5.017, 22.387], [3.126, 10.493, 23.149], [8.631, 9.008, 21.074], [6.534, 3.873, 21.401], [1.038, 7.361, 14.62], [3.516, 9.548, 20.919], [0.245, 5.132, 20.96], [10.405, 6.764, 23.029], [4.321, 8.931, 22.619], [9.447, 8.92, 19.031], [6.891, 1.96, 14.231], [4.779, 3.652, 23.464], [5.64, 0.012, 23.11], [8.167, 3.291, 22.448], [6.391, 4.29, 19.42], [2.192, 5.64, 16.361], [4.9, 5.742, 19.07], [10.452, 5.66, 17.441], [9.533, 1.796, 22.326], [6.008, 2.893, 12.458], [0.354, 0.346, 22.937], [7.938, 7.583, 18.58], [0.427, 5.409, 15.4], [6.976, 0.111, 21.484], [8.403, 7.331, 16.335], [2.293, 8.292, 17.56], [3.025, 7.344, 22.845], [1.835, 0.215, 21.416], [2.346, 2.313, 16.746], [1.441, 6.822, 21.638], [5.946, 8.765, 21.216], [0.456, 1.747, 20.871], [0.057, 7.241, 19.477], [0.983, 8.791, 21.752], [2.265, 0.246, 19.265], [6.417, 8.805, 18.179], [5.189, 5.315, 17.116], [9.126, 5.971, 15.086], [8.998, 3.625, 19.287], [4.266, 3.762, 12.963], [9.31, 6.451, 12.064], [3.61, 3.79, 14.768], [5.792, 6.662, 11.436], [5.558, 1.018, 16.987], [5.004, 10.003, 18.038], [8.373, 3.826, 11.789], [10.419, 9.227, 15.234], [10.217, 1.961, 15.475], [8.546, 8.669, 14.82], [2.27, 2.238, 14.698], [0.529, 3.424, 14.84], [10.169, 0.292, 18.77], [6.664, 9.128, 14.625]]}, "structure_after_r2SCAN": {"cell_angstrom": [10.5, 10.5, 29.0], "elements": "O O O Si O O Si Si O O O O O O Si O O Si Si O O O Si O O Si Si Si Si O O O Si Si O O O O O O O O O Si O Si O O O O O O Si Si Si O Si O Si O Si O O Si O Si Si O O O O O O O Hf Hf O O O Hf O O O Hf O Hf Hf O O O O Hf O Hf O O Hf O Hf O Hf O O Hf O Hf O O O O O O Hf O O O O Hf Hf Hf O O O O O Hf O Hf O O O Hf Hf Hf O O Hf O Hf O O O O O Ge O O O Mg O O Mg Mg O O Mg Ge O Mg O O Mg", "tags": "010101000100110001111001111100000010100001110011001100111000000011110011212111122111122221111111211112222122122221112211222111121211211221221121111111111111111111", "positions_angstrom": [[1.491, 1.993, 9.066], [2.255, 4.254, 10.471], [9.067, 2.102, 5.56], [4.545, 8.907, 12.233], [9.126, 8.83, 7.718], [9.044, 1.593, 14.65], [10.117, 4.784, 8.442], [3.852, 3.66, 6.729], [1.049, 8.034, 7.784], [5.883, 8.334, 12.905], [8.272, 7.332, 5.717], [5.706, 0.946, 8.287], [7.174, 2.256, 9.928], [0.57, 10.097, 8.993], [5.2, 6.271, 7.344], [8.322, 10.027, 5.522], [3.523, 3.583, 8.289], [0.856, 0.788, 9.998], [2.783, 5.63, 11.17], [1.923, 5.965, 12.527], [2.518, 6.966, 10.203], [2.605, 4.09, 5.817], [10.39, 8.672, 8.72], [1.95, 0.397, 11.129], [7.312, 5.811, 10.625], [7.359, 2.663, 11.477], [8.64, 0.106, 11.285], [8.718, 5.268, 11.095], [1.323, 4.971, 6.191], [8.034, 4.657, 5.914], [4.728, 7.453, 6.338], [4.507, 6.543, 8.791], [7.152, 0.854, 9.038], [3.943, 8.838, 6.634], [4.417, 10.499, 12.016], [4.949, 4.838, 6.639], [9.912, 4.884, 10.016], [9.481, 3.463, 7.738], [6.614, 1.457, 5.841], [8.233, 0.871, 7.819], [0.058, 4.29, 5.452], [7.591, 10.212, 10.076], [3.114, 2.114, 12.877], [3.706, 7.777, 9.427], [1.112, 4.947, 7.819], [1.286, 8.006, 6.172], [8.886, 9.207, 12.013], [3.777, 2.08, 10.398], [4.82, 10.1, 6.207], [6.773, 6.34, 7.605], [9.92, 0.965, 10.762], [9.996, 7.904, 10.051], [9.26, 3.594, 6.121], [5.319, 1.043, 6.697], [2.734, 2.996, 9.544], [3.233, 8.291, 12.954], [3.309, 1.134, 11.654], [9.29, 6.03, 7.802], [9.034, 8.709, 6.093], [0.013, 8.662, 5.444], [8.076, 6.075, 6.721], [2.578, 8.879, 5.783], [1.52, 6.485, 5.694], [8.101, 0.973, 6.196], [4.308, 5.402, 11.686], [1.841, 7.482, 13.166], [9.84, 7.922, 11.672], [0.743, 8.334, 12.33], [3.565, 8.89, 8.213], [4.25, 2.17, 6.301], [4.66, 8.28, 10.671], [7.867, 1.216, 12.211], [7.485, 5.272, 22.848], [6.262, 0.503, 15.057], [4.772, 5.509, 22.948], [1.703, 1.68, 18.376], [2.21, 3.189, 19.423], [5.282, 2.726, 17.405], [3.515, 5.032, 18.578], [4.889, 1.607, 22.988], [8.796, 0.158, 22.99], [10.443, 2.147, 17.206], [1.079, 0.539, 15.088], [9.522, 5.442, 19.057], [7.659, 1.828, 17.386], [7.554, 7.2, 22.162], [1.99, 3.465, 21.379], [5.851, 7.222, 23.381], [0.57, 3.39, 22.968], [6.884, 8.329, 16.49], [10.216, 8.405, 17.045], [7.064, 3.814, 17.236], [7.045, 3.615, 15.256], [3.919, 4.001, 16.689], [8.709, 1.336, 20.695], [8.314, 5.39, 17.454], [10.147, 8.98, 22.783], [3.131, 7.083, 19.934], [2.1, 6.477, 18.164], [7.906, 10.03, 18.961], [9.05, 1.549, 18.713], [8.613, 7.958, 23.555], [8.9, 6.082, 21.017], [9.763, 5.009, 22.542], [6.28, 1.856, 21.555], [3.84, 8.973, 18.964], [3.303, 2.016, 21.906], [5.483, 5.296, 21.133], [5.568, 7.637, 18.908], [2.918, 4.922, 22.385], [3.567, 10.398, 23.147], [9.072, 8.913, 21.073], [6.974, 3.778, 21.4], [1.304, 7.365, 14.659], [3.932, 9.432, 20.921], [0.675, 5.032, 20.942], [10.846, 6.669, 23.028], [4.762, 8.836, 22.618], [9.849, 8.806, 19.044], [7.19, 2.011, 14.263], [5.22, 3.557, 23.462], [6.08, -0.083, 23.108], [8.608, 3.196, 22.446], [6.766, 4.209, 19.418], [2.595, 5.609, 16.304], [5.254, 5.683, 19.095], [10.894, 5.456, 17.483], [9.974, 1.701, 22.325], [6.141, 2.907, 12.504], [0.795, 0.252, 22.935], [8.276, 7.578, 18.58], [0.779, 5.324, 15.449], [7.416, 0.016, 21.482], [8.702, 7.289, 16.325], [2.683, 8.232, 17.564], [3.466, 7.25, 22.844], [2.276, 0.12, 21.414], [2.71, 2.258, 16.781], [1.882, 6.727, 21.636], [6.387, 8.671, 21.215], [0.884, 1.65, 20.86], [0.475, 7.153, 19.447], [1.424, 8.696, 21.751], [2.68, 0.175, 19.271], [6.8, 8.766, 18.218], [5.593, 5.249, 17.147], [9.486, 5.902, 15.135], [9.342, 3.49, 19.263], [4.389, 3.722, 12.914], [9.365, 6.433, 12.073], [3.976, 3.66, 14.766], [5.871, 6.657, 11.479], [5.901, 0.964, 16.997], [5.392, 9.965, 18.089], [8.484, 3.782, 11.779], [10.735, 9.148, 15.238], [10.52, 1.884, 15.463], [8.836, 8.605, 14.787], [2.594, 2.149, 14.758], [0.86, 3.351, 14.872], [10.565, 0.168, 18.774], [6.944, 9.137, 14.631]]}, "run_times": ["melt and quench of 2 cells with the learned potential PET-MAD, 64 runs (162 atoms): 1,965 to 5,062 s each on 4 vCPUs (AMD EPYC, Intel Xeon).", "r²SCAN relaxation, 128 runs (162 atoms): 95 to 1,274 s each on 16 vCPUs (AMD EPYC, Intel Xeon).", "HSE06 single point, 3 runs (162 atoms): 422 to 584 s each on 16 vCPUs (AMD EPYC)."]}